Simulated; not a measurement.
{"formula": "LaIr2GeP", "space_group": "P4/nmm", "property": "optical response and colour of a metal", "method": {"name": "r²SCAN", "program": "dft", "known_error": "In our tests on 21 metals, its reflectance near 633 nm missed the measured one by 4 percentage points in the median, but by 19 to 28 in copper, TiN and AuAl₂, and in an earlier test by 38 in VN."}, "notes": ["The spectrum is that of independent particles, without local fields or spin–orbit coupling. The free electrons' damping isn't calculated, but taken as 0.1 eV. The transitions between bands are smeared by 0.1 eV, and their lifetimes, which would smooth peaks and dips, are left out.", "A reflectance is a flat surface's at normal incidence, and the colour is that of its mirror reflection in daylight. They and ε are means over polarisations. The film is free-standing and has that mean ε, and the sunlight is AM1.5G. The sphere is far smaller than the wavelength, and a value for a range is a mean over photon energy. The dip is the lowest clear local minimum from 390 to 750 nm, and its place is only rough.", "r²SCAN misplaces the f levels of La, so the transitions from or to them are unreliable.", "The lowest plasmon is taken as the first energy at which ε₁ rises through zero with an ε₂ under 2, or under 5 if that zero is sharp. The strongest peak of energy loss can lie far higher. Over 8 eV ε₁ often grazes zero, so the plasmon can be many eV wide, and another zero could have counted. Its energy hasn't been tested against measurement."], "values": {"unscreened_plasma_energy_of_free_electrons_eV": 3.8, "least_unscreened_plasma_energy_over_polarisations_eV": 2.66, "polarisation_of_plasmon_and_onset": "across c", "lowest_plasmon_eV": 16.63, "interband_onset_eV": null, "reflectance_percent": {"450 nm": 41, "550 nm": 42, "633 nm": 47, "650 nm": 49}, "permittivity_at_633_nm": {"ε1": 0.73, "ε2": 14}, "dip_in_reflectance": {"wavelength_nm": 480, "reflectance_percent": 39}, "interband_ε2": {"0.5 eV": 35, "0.75 eV": 29, "1 eV": 26, "1.25 eV": 26, "1.5 eV": 21, "2 eV": 13, "3 eV": 14, "5 eV": 8.9}, "colour_CIELAB": {"L*": 71, "a*": 3, "b*": 3, "C*": 4}, "sunlight_absorbed_by_an_opaque_piece_percent": 49, "daylight_through_a_10_nm_film_percent": 35, "width_of_hyperbolic_range_eV": 0.0, "absorption_of_a_small_sphere_in_water_um2_per_um3": {"400 to 700 nm": 15, "700 to 1350 nm": 6.2}, "mean_interband_ε2_from_800_to_2500_nm": 26}, "structure": {"origin_choice": 2, "cell": {"a": 4.175, "c": 10.124}, "sites": [["La", "2c", 0.25, 0.25, 0.2509], ["Ir", "2a", 0.75, 0.25, 0], ["Ir", "2c", 0.25, 0.25, 0.639], ["Ge", "2b", 0.75, 0.25, 0.5], ["P", "2c", 0.25, 0.25, 0.8677]], "relaxed_in": "r²SCAN", "starting_structure": "a calculated one from the Open Quantum Materials Database"}, "ground_state": {"method": "r²SCAN", "program": "dft", "energy_above_hull_meV_per_atom": 35, "magnetic_order": "none"}, "notes_on_the_results": {"notes": ["The free electrons' plasma energy is 3.80 eV (4.3 across c and 2.7 along c). The plasmon is given for light polarised across c, where the crystal conducts best. That polarisation's ε₁ first rises through zero at 1.08 eV, but with an ε₂ of 18 that is too damped to count as a plasmon. The lowest zero that is sharp, or has little loss, is the plasmon at 16.63 eV.", "For light polarised across c, the ε₂ of the transitions between bands is already over 1 at 0.3 eV, the lowest energy that is looked at, so no onset is given. A clear window, in which it stays under 1 just above the plasmon, is looked for only where the plasmon lies under 5 eV.", "At 633 nm, by axis, ε is 2.4 + 14i across c and −2.6 + 15i along c. Depending on the polarisation, it reflects 45% across c and 53% along c, a contrast of 8 points.", "The absorption of a small sphere of it in water has no strong, clear peak between 0.5 and 5 eV, but rises to 44 μm² per μm³ by 5 eV. The sphere's plasmon needs ε₁ near −3.5 and a small ε₂.", "From 1.25 eV to 2.30 eV, ε₁ is negative for one polarisation and positive for another, and that is the widest of several such stretches. But to count as hyperbolic it has to be larger in size than ε₂ in both, and no such range is 0.05 eV wide. Within that stretch it comes nearest at 1.50 eV, where ε is 7.0 + 18i across c and −12 + 30i along c."]}, "run_times": {"this_property": ["r²SCAN single point with independent-particle optics (10 atoms, 384 k-points, 192-point k-mesh for the optics, 163 bands, k·p interpolation between the k-points): 87 s on 4 vCPUs (AMD EPYC)."]}}